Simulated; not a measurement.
{"material": "Nb₂Se on Si(111)", "family": "metallic compounds on silicon and germanium", "design": {"semiconductor": "Si", "face": "(111)", "contact": "Nb2Se"}, "name": "Nb₂Se on Si(111)", "semiconductor": "Si", "semiconductor_face": "(111)", "contact": "Nb2Se", "contact_structure": "relaxed from COD 2106860", "contact_space_group": "C2/m", "spin": "none, so any magnetic order is left out", "terminating_element": null, "segregated_element": null, "method": "Periodic cells of alternating semiconductor and contact, each with two interfaces and its own orientation of the contact, which takes the strain. The learned potential PET-MAD chose each cell's endings and arrangement. Our DFT code then relaxed all but the semiconductor's middle in r²SCAN (PAW, 480 eV). A barrier joins r²SCAN's Fermi level to the bulk's HSE06 band edges through the electrostatic potential in that middle, with spin–orbit coupling in the valence edge. It and the interface energy are means of the cell's two interfaces. The interface energy is against the bulk semiconductor and the strained contact, whose strain energy is the learned potential's, at the chemical potentials given, which are in the middle of any range that is left free, and against the pure element for any added atoms. That with no reservoir has each cell at the potentials that favour it least, of those that the two crystals allow. A relaxation has settled once its forces are under 0.12 eV/Å and the next step promises under 0.03 eV, or once they are under 0.35 eV/Å and two steps have gained under 0.03 eV.", "check_against_measurements": {"summary": "This method failed its comparison with measurements on such contacts. Against published barriers of 12 compound contacts on Si and Ge, half of them sputtered nitrides and most with one reading, it was 0.30 eV off (root mean square). The difference between two contacts was 0.36 eV off, which is worse than the 0.26 eV of predicting none, and had the right sign in only 7 of 18 pairs that differ by 0.2 eV or more. Three of the nitrides, including the worst miss, had an amorphous layer at the interface, which the calculation lacks, but it fails without them too. SiGe and interface energies are unchecked. So these values are this method's, and aren't known to be a real contact's.", "properties": {}}, "notes": ["every interface is clean and at 0 K; the search lets the outer 3 to 4 Å of each crystal mix, which for a reactive metal can take up most or all of the contact, as that may be only 11 Å thick", "the search is short and can miss the lowest arrangement, and the barriers have no image lowering or band bending", "the k-mesh is shifted to leave out the zone's centre, so states at a band's very edge aren't sampled; a negative barrier means that the Fermi level lies in the band, and its size is rough", "VASP supplied the band edges' small steps from the k-mesh to the true extrema, and the spin–orbit shift"], "caution": "Some of these results are doubtful; see the notes after them.", "electron_barrier_eV": 0.39, "hole_barrier_eV": 0.73, "hse06_band_gap_eV": 1.12, "interface_energy_J_per_m2": 0.47, "interface_energy_with_no_reservoir_J_per_m2": 0.8, "values_are": "means over the cells", "cells_without_a_result": 0, "barrier_standard_error_eV": 0.07, "barrier_standard_error_is": "from these cells' scatter", "chemical_potentials_against_the_elements_eV": {"Si": 0.0, "Nb": -0.47, "Se": -0.93}, "cells": [{"contact_face": "(001)", "contact_strains_percent": [6.7, -0.5], "area_angstrom2": 102.5, "formula": "Nb68Se32Si120", "electron_barrier_eV": 0.19, "hole_barrier_eV": 0.93, "interface_energy_J_per_m2": 0.33, "rough_electron_barriers_at_the_semiconductors_upper_and_lower_faces_from_the_field_in_its_middle_eV": [0.11, 0.26], "depth_of_the_deepest_atom_whose_bonding_differs_from_the_bulks_angstrom": 3.9, "k_mesh": [4, 2, 1], "largest_force_eV_per_angstrom": 0.147, "relaxation_settled": true, "thickest_mixed_layer_angstrom": 1.3, "contact_atoms": 100, "contact_atoms_over_3.6_angstrom_from_the_semiconductors": 72, "structure_from_the_learned_potential": {"lattice_angstrom": [[-7.693, 0.0, 0.0], [3.846, -13.324, 0.0], [3.388, -3.639, 41.361]], "species": ["Se", "Nb", "Se", "Nb", "Se", "Nb", "Se", "Nb", "Se", "Se", "Se", "Se", "Nb", "Nb", "Nb", "Nb", "Nb", "Nb", "Nb", "Nb", "Nb", "Nb", "Nb", "Nb", "Si", "Si", "Si", "Si", "Si", "Si", "Si", "Si", "Si", "Si", "Si", "Si", "Nb", "Nb", "Si", "Si", "Si", "Si", "Si", "Si", "Si", "Si", "Si", "Si", "Si", "Si", "Si", "Si", "Si", "Si", "Si", "Si", "Si", "Si", "Si", "Si", "Si", "Si", "Si", "Si", "Si", "Si", "Si", "Si", "Si", "Si", "Si", "Si", "Si", "Si", "Si", "Si", "Si", "Si", "Si", "Si", "Si", "Si", "Si", "Si", "Si", "Si", "Si", "Si", "Si", "Si", "Si", "Si", "Si", "Si", "Si", "Si", "Si", "Si", "Si", "Si", "Si", "Si", "Si", "Si", "Si", "Si", "Si", "Si", "Si", "Si", "Si", "Si", "Si", "Si", "Si", "Si", "Si", "Si", "Si", "Si", "Si", "Si", "Si", "Si", "Si", "Si", "Si", "Si", "Si", "Si", "Si", "Si", "Si", "Si", "Nb", "Nb", "Si", "Si", "Si", "Si", "Si", "Si", "Si", "Si", "Si", "Si", "Si", "Si", "Nb", "Nb", "Nb", "Nb", "Nb", "Nb", "Nb", "Nb", "Nb", "Nb", "Nb", "Nb", "Se", "Se", "Se", "Se", "Se", "Nb", "Nb", "Se", "Nb", "Nb", "Se", "Se", "Nb", "Nb", "Nb", "Nb", "Se", "Se", "Se", "Se", "Se", "Se", "Se", "Se", "Nb", "Nb", "Nb", "Nb", "Nb", "Nb", "Nb", "Nb", "Nb", "Nb", "Nb", "Nb", "Nb", "Nb", "Nb", "Nb", "Nb", "Nb", "Nb", "Nb", "Nb", "Nb", "Nb", "Nb", "Se", "Se", "Se", "Se", "Se", "Se", "Se", "Se", "Nb", "Nb", "Nb", "Nb"], "cartesian_positions_angstrom": [[-1.202, -8.813, -14.973], [-4.435, -0.956, -14.895], [-0.198, -5.379, -14.91], [-5.419, -4.263, -14.876], [-2.155, -12.119, -14.902], [0.379, -10.899, -14.843], [-6.953, -2.097, -14.859], [1.252, -7.644, -14.8], [1.786, -13.11, -14.288], [2.768, -9.796, -14.306], [-4.081, -6.437, -14.239], [-2.98, -3.092, -14.231], [-1.673, -6.906, -13.353], [-2.513, -10.23, -13.131], [-7.215, -0.268, -13.016], [-0.436, -3.554, -12.888], [-5.303, -2.452, -12.695], [-0.568, -12.404, -12.686], [1.255, -5.838, -12.595], [0.162, -9.069, -12.484], [2.224, -11.412, -12.23], [-3.532, -4.718, -12.178], [-2.28, -1.429, -12.176], [-4.55, -8.148, -12.208], [-1.094, -5.674, -11.251], [-2.11, -8.196, -11.198], [-5.666, -0.438, -10.982], [-1.21, -10.548, -10.806], [-3.634, -10.223, -10.802], [-5.727, -4.117, -10.755], [3.242, -13.135, -10.67], [-1.843, -3.513, -10.62], [0.887, -7.342, -10.535], [0.713, -12.962, -10.497], [-4.512, -6.331, -10.416], [1.722, -9.673, -10.407], [0.359, -2.136, -10.182], [-4.04, -2.175, -9.999], [-1.937, -10.06, -8.476], [-5.755, -3.41, -8.315], [-3.825, -13.301, -8.328], [0.054, -6.766, -8.317], [-1.867, -3.356, -8.259], [0.042, -13.266, -8.241], [-3.902, -6.635, -8.178], [1.878, -9.976, -8.122], [-1.889, -5.602, -7.517], [-3.828, -8.892, -7.497], [-1.921, -12.199, -7.492], [0.03, -2.194, -7.476], [-0.085, -8.928, -7.435], [1.968, -12.232, -7.434], [-3.807, -2.214, -7.438], [-5.817, -5.58, -7.407], [0.0, -2.221, -5.104], [1.923, -12.214, -5.104], [0.0, -8.883, -5.104], [-3.846, -2.221, -5.104], [-1.923, -12.214, -5.104], [-3.846, -8.883, -5.104], [-5.77, -5.552, -5.104], [-1.923, -5.552, -5.104], [-5.77, -1.11, -4.318], [-3.846, -11.104, -4.318], [1.923, -7.773, -4.318], [-1.923, -1.11, -4.318], [0.0, -11.104, -4.318], [-1.923, -7.773, -4.318], [-3.846, -4.442, -4.318], [0.0, -4.442, -4.318], [-5.77, -1.11, -1.963], [-3.846, -11.104, -1.963], [1.923, -7.773, -1.963], [-1.923, -1.11, -1.963], [0.0, -11.104, -1.963], [-1.923, -7.773, -1.963], [-3.846, -4.442, -1.963], [0.0, -4.442, -1.963], [-3.846, 0.0, -1.178], [-1.923, -9.993, -1.178], [-3.846, -6.662, -1.178], [0.0, 0.0, -1.178], [1.923, -9.993, -1.178], [0.0, -6.662, -1.178], [-1.923, -3.331, -1.178], [-5.77, -3.331, -1.178], [-3.846, 0.0, 1.178], [-1.923, -9.993, 1.178], [-3.846, -6.662, 1.178], [0.0, 0.0, 1.178], [1.923, -9.993, 1.178], [0.0, -6.662, 1.178], [-1.923, -3.331, 1.178], [-5.77, -3.331, 1.178], [1.923, -12.214, 1.963], [0.0, -8.883, 1.963], [-1.923, -5.552, 1.963], [-1.923, -12.214, 1.963], [-3.846, -8.883, 1.963], [-5.77, -5.552, 1.963], [0.0, -2.221, 1.963], [-3.846, -2.221, 1.963], [1.923, -12.214, 4.318], [0.0, -8.883, 4.318], [-1.923, -5.552, 4.318], [-1.923, -12.214, 4.318], [-3.846, -8.883, 4.318], [-5.77, -5.552, 4.318], [0.0, -2.221, 4.318], [-3.846, -2.221, 4.318], [-3.846, -11.104, 5.104], [1.923, -7.773, 5.104], [0.0, -4.442, 5.104], [0.0, -11.104, 5.104], [-1.923, -7.773, 5.104], [-3.846, -4.442, 5.104], [-5.77, -1.11, 5.104], [-1.923, -1.11, 5.104], [-3.859, -11.113, 7.419], [1.904, -7.759, 7.425], [-0.054, -11.132, 7.443], [-1.906, -1.13, 7.445], [-5.87, -1.103, 7.468], [-1.871, -7.764, 7.476], [-3.831, -4.463, 7.518], [0.018, -4.442, 7.49], [1.926, -10.0, 8.181], [-3.842, -6.736, 8.185], [-3.881, -0.066, 8.117], [3.771, -13.263, 8.297], [-5.75, -3.314, 8.292], [-1.907, -3.316, 8.351], [-2.022, -9.944, 8.339], [0.042, -6.658, 8.391], [-0.019, -10.662, 10.06], [-0.016, -4.491, 10.217], [-4.182, -7.312, 10.415], [2.486, -10.554, 10.454], [-4.02, -0.236, 10.412], [3.417, -12.902, 10.62], [-5.352, -3.399, 10.649], [1.202, -6.673, 10.618], [-1.792, -2.674, 10.714], [-2.5, -9.738, 10.769], [-1.866, -6.093, 10.899], [-0.53, -8.38, 11.137], [-6.204, -1.227, 11.302], [-1.72, -11.991, 11.362], [1.9, -8.722, 12.105], [1.155, -12.189, 12.202], [-4.753, -5.419, 12.17], [-3.736, -2.093, 12.227], [-2.832, -7.769, 12.588], [-0.825, -1.074, 12.657], [-3.794, -11.073, 12.626], [-1.91, -4.334, 12.708], [0.001, -6.483, 12.936], [-0.954, -10.081, 13.075], [-6.685, -3.267, 13.018], [-5.669, 0.002, 13.486], [1.539, -10.431, 14.187], [-5.209, -7.056, 14.187], [-3.233, -0.44, 14.305], [-4.238, -3.756, 14.26], [-1.253, -8.093, 14.845], [-3.773, -9.21, 14.854], [2.986, -12.612, 14.878], [-0.3, -4.766, 14.889], [-1.838, -2.596, 14.92], [-2.814, -5.934, 14.884], [-7.066, -1.514, 15.018], [-2.273, -11.361, 15.024], [-1.32, -4.537, 17.308], [-2.285, -7.864, 17.282], [-3.247, -11.157, 17.376], [-0.376, -1.222, 17.371], [-2.826, -2.351, 17.376], [-3.773, -5.679, 17.346], [-4.748, -8.988, 17.338], [2.009, -12.338, 17.366], [-6.55, -3.383, 17.871], [0.175, -6.703, 17.84], [-0.776, -10.015, 17.859], [-5.61, -0.028, 17.88], [-4.093, -3.85, 19.286], [-5.055, -7.167, 19.285], [1.671, -10.493, 19.294], [-3.14, -0.508, 19.298], [-1.153, -2.79, 19.586], [-2.108, -6.109, 19.566], [-3.07, -9.412, 19.577], [-4.038, -12.762, 19.599], [0.65, -5.019, 19.837], [-0.309, -8.328, 19.836], [-1.271, -11.654, 19.842], [-6.08, -1.679, 19.843], [-3.599, -2.175, 21.547], [-4.553, -5.5, 21.546], [2.182, -8.826, 21.55], [1.21, -12.158, 21.55], [-1.795, -4.403, 21.808], [-2.749, -7.719, 21.809], [-3.71, -11.049, 21.804], [-0.832, -1.072, 21.803], [-6.534, -3.344, 22.092], [0.199, -6.673, 22.095], [-0.762, -9.994, 22.097], [-5.572, -0.003, 22.094], [-4.074, -3.815, 23.53], [-5.03, -7.133, 23.526], [1.711, -10.468, 23.523], [-3.118, -0.487, 23.516], [-0.106, -4.835, 24.004], [-1.069, -8.159, 24.027], [-2.064, -11.494, 24.042], [-6.848, -1.506, 24.018], [-1.608, -2.652, 24.052], [-2.564, -5.972, 24.084], [-3.517, -9.286, 24.056], [3.197, -12.655, 24.031]]}, "structure_relaxed_in_r2scan": {"lattice_angstrom": [[-7.693, 0.0, 0.0], [3.846, -13.324, 0.0], [3.462, -3.681, 41.32]], "species": ["Se", "Nb", "Se", "Nb", "Se", "Nb", "Se", "Nb", "Se", "Se", "Se", "Se", "Nb", "Nb", "Nb", "Nb", "Nb", "Nb", "Nb", "Nb", "Nb", "Nb", "Nb", "Nb", "Si", "Si", "Si", "Si", "Si", "Si", "Si", "Si", "Si", "Si", "Si", "Si", "Nb", "Nb", "Si", "Si", "Si", "Si", "Si", "Si", "Si", "Si", "Si", "Si", "Si", "Si", "Si", "Si", "Si", "Si", "Si", "Si", "Si", "Si", "Si", "Si", "Si", "Si", "Si", "Si", "Si", "Si", "Si", "Si", "Si", "Si", "Si", "Si", "Si", "Si", "Si", "Si", "Si", "Si", "Si", "Si", "Si", "Si", "Si", "Si", "Si", "Si", "Si", "Si", "Si", "Si", "Si", "Si", "Si", "Si", "Si", "Si", "Si", "Si", "Si", "Si", "Si", "Si", "Si", "Si", "Si", "Si", "Si", "Si", "Si", "Si", "Si", "Si", "Si", "Si", "Si", "Si", "Si", "Si", "Si", "Si", "Si", "Si", "Si", "Si", "Si", "Si", "Si", "Si", "Si", "Si", "Si", "Si", "Si", "Si", "Nb", "Nb", "Si", "Si", "Si", "Si", "Si", "Si", "Si", "Si", "Si", "Si", "Si", "Si", "Nb", "Nb", "Nb", "Nb", "Nb", "Nb", "Nb", "Nb", "Nb", "Nb", "Nb", "Nb", "Se", "Se", "Se", "Se", "Se", "Nb", "Nb", "Se", "Nb", "Nb", "Se", "Se", "Nb", "Nb", "Nb", "Nb", "Se", "Se", "Se", "Se", "Se", "Se", "Se", "Se", "Nb", "Nb", "Nb", "Nb", "Nb", "Nb", "Nb", "Nb", "Nb", "Nb", "Nb", "Nb", "Nb", "Nb", "Nb", "Nb", "Nb", "Nb", "Nb", "Nb", "Nb", "Nb", "Nb", "Nb", "Se", "Se", "Se", "Se", "Se", "Se", "Se", "Se", "Nb", "Nb", "Nb", "Nb"], "cartesian_positions_angstrom": [[-1.232, -8.81, -14.961], [-4.526, -0.958, -14.899], [-0.276, -5.385, -14.918], [-5.494, -4.25, -14.88], [-2.218, -12.113, -14.901], [0.315, -10.906, -14.843], [-7.039, -2.098, -14.856], [1.202, -7.64, -14.783], [1.761, -13.108, -14.299], [2.763, -9.792, -14.325], [-4.109, -6.427, -14.246], [-3.064, -3.08, -14.238], [-1.745, -6.88, -13.336], [-2.558, -10.227, -13.104], [-7.293, -0.251, -13.019], [-0.597, -3.578, -12.938], [-5.417, -2.474, -12.646], [-0.64, -12.406, -12.679], [1.181, -5.842, -12.592], [0.156, -9.058, -12.447], [2.188, -11.435, -12.271], [-3.612, -4.687, -12.215], [-2.399, -1.406, -12.209], [-4.608, -8.151, -12.219], [-1.15, -5.715, -11.213], [-2.147, -8.168, -11.188], [-5.758, -0.412, -10.97], [-1.227, -10.548, -10.772], [-3.68, -10.254, -10.804], [-5.751, -4.152, -10.703], [3.148, -13.18, -10.683], [-1.927, -3.512, -10.664], [0.893, -7.327, -10.518], [0.61, -12.934, -10.508], [-4.484, -6.326, -10.427], [1.665, -9.723, -10.415], [0.293, -2.176, -10.23], [-4.109, -2.154, -10.009], [-1.888, -10.052, -8.47], [-5.78, -3.428, -8.351], [-3.823, -13.302, -8.369], [0.094, -6.79, -8.312], [-1.857, -3.358, -8.301], [0.028, -13.249, -8.244], [-3.846, -6.64, -8.2], [1.912, -9.987, -8.131], [-1.84, -5.598, -7.521], [-3.792, -8.898, -7.504], [-1.93, -12.195, -7.494], [0.027, -2.191, -7.486], [-0.048, -8.94, -7.417], [1.97, -12.244, -7.431], [-3.806, -2.215, -7.45], [-5.777, -5.591, -7.408], [0.0, -2.221, -5.104], [1.923, -12.214, -5.104], [0.0, -8.883, -5.104], [-3.846, -2.221, -5.104], [-1.923, -12.214, -5.104], [-3.846, -8.883, -5.104], [-5.77, -5.552, -5.104], [-1.923, -5.552, -5.104], [-5.77, -1.11, -4.318], [-3.846, -11.104, -4.318], [1.923, -7.773, -4.318], [-1.923, -1.11, -4.318], [0.0, -11.104, -4.318], [-1.923, -7.773, -4.318], [-3.846, -4.442, -4.318], [0.0, -4.442, -4.318], [-5.77, -1.11, -1.963], [-3.846, -11.104, -1.963], [1.923, -7.773, -1.963], [-1.923, -1.11, -1.963], [0.0, -11.104, -1.963], [-1.923, -7.773, -1.963], [-3.846, -4.442, -1.963], [0.0, -4.442, -1.963], [-3.846, 0.0, -1.178], [-1.923, -9.993, -1.178], [-3.846, -6.662, -1.178], [0.0, 0.0, -1.178], [1.923, -9.993, -1.178], [0.0, -6.662, -1.178], [-1.923, -3.331, -1.178], [-5.77, -3.331, -1.178], [-3.846, 0.0, 1.178], [-1.923, -9.993, 1.178], [-3.846, -6.662, 1.178], [0.0, 0.0, 1.178], [1.923, -9.993, 1.178], [0.0, -6.662, 1.178], [-1.923, -3.331, 1.178], [-5.77, -3.331, 1.178], [1.923, -12.214, 1.963], [0.0, -8.883, 1.963], [-1.923, -5.552, 1.963], [-1.923, -12.214, 1.963], [-3.846, -8.883, 1.963], [-5.77, -5.552, 1.963], [0.0, -2.221, 1.963], [-3.846, -2.221, 1.963], [1.923, -12.214, 4.318], [0.0, -8.883, 4.318], [-1.923, -5.552, 4.318], [-1.923, -12.214, 4.318], [-3.846, -8.883, 4.318], [-5.77, -5.552, 4.318], [0.0, -2.221, 4.318], [-3.846, -2.221, 4.318], [-3.846, -11.104, 5.104], [1.923, -7.773, 5.104], [0.0, -4.442, 5.104], [0.0, -11.104, 5.104], [-1.923, -7.773, 5.104], [-3.846, -4.442, 5.104], [-5.77, -1.11, 5.104], [-1.923, -1.11, 5.104], [-3.855, -11.079, 7.413], [1.884, -7.726, 7.426], [-0.062, -11.078, 7.44], [-1.914, -1.103, 7.443], [-5.861, -1.081, 7.486], [-1.872, -7.746, 7.483], [-3.829, -4.442, 7.529], [0.015, -4.427, 7.5], [1.945, -9.96, 8.204], [-3.851, -6.722, 8.203], [-3.881, -0.016, 8.147], [3.767, -13.231, 8.294], [-5.751, -3.295, 8.334], [-1.908, -3.287, 8.36], [-2.029, -9.921, 8.357], [0.024, -6.627, 8.438], [0.019, -10.779, 10.073], [-0.04, -4.466, 10.287], [-4.166, -7.363, 10.422], [2.514, -10.505, 10.463], [-4.022, -0.292, 10.441], [3.364, -12.929, 10.605], [-5.32, -3.45, 10.677], [1.208, -6.685, 10.609], [-1.848, -2.63, 10.685], [-2.437, -9.783, 10.758], [-1.93, -6.064, 10.89], [-0.442, -8.442, 11.105], [-6.16, -1.211, 11.305], [-1.696, -12.026, 11.415], [1.955, -8.716, 12.17], [1.117, -12.207, 12.228], [-4.701, -5.437, 12.195], [-3.729, -2.129, 12.262], [-2.774, -7.8, 12.549], [-0.792, -1.102, 12.596], [-3.786, -11.108, 12.555], [-1.893, -4.32, 12.703], [-0.007, -6.524, 12.902], [-0.904, -10.088, 13.102], [-6.651, -3.265, 13.012], [-5.62, -0.002, 13.508], [1.52, -10.446, 14.196], [-5.211, -7.055, 14.202], [-3.22, -0.468, 14.334], [-4.23, -3.785, 14.285], [-1.246, -8.102, 14.849], [-3.754, -9.243, 14.825], [3.001, -12.611, 14.883], [-0.259, -4.79, 14.866], [-1.811, -2.611, 14.928], [-2.763, -5.92, 14.913], [-7.048, -1.517, 15.004], [-2.251, -11.376, 15.047], [-1.373, -4.532, 17.27], [-2.337, -7.864, 17.267], [-3.295, -11.158, 17.359], [-0.416, -1.208, 17.34], [-2.862, -2.348, 17.383], [-3.812, -5.674, 17.358], [-4.787, -8.989, 17.332], [1.962, -12.333, 17.364], [-6.56, -3.37, 17.843], [0.17, -6.689, 17.822], [-0.78, -10.003, 17.828], [-5.607, -0.021, 17.847], [-4.116, -3.841, 19.308], [-5.078, -7.168, 19.307], [1.636, -10.479, 19.308], [-3.16, -0.499, 19.32], [-1.161, -2.81, 19.578], [-2.121, -6.128, 19.558], [-3.084, -9.436, 19.566], [-4.045, -12.788, 19.59], [0.652, -5.004, 19.794], [-0.31, -8.322, 19.792], [-1.267, -11.645, 19.788], [-6.076, -1.667, 19.797], [-3.6, -2.217, 21.551], [-4.555, -5.547, 21.547], [2.177, -8.876, 21.556], [1.207, -12.204, 21.556], [-1.781, -4.415, 21.774], [-2.739, -7.737, 21.772], [-3.702, -11.071, 21.768], [-0.813, -1.083, 21.769], [-6.502, -3.371, 22.029], [0.232, -6.698, 22.025], [-0.729, -10.03, 22.026], [-5.532, -0.036, 22.032], [-4.057, -3.86, 23.515], [-5.025, -7.174, 23.51], [1.71, -10.516, 23.517], [-3.106, -0.527, 23.51], [-0.07, -4.867, 23.957], [-1.032, -8.197, 23.974], [-2.016, -11.525, 23.995], [-6.802, -1.538, 23.973], [-1.559, -2.682, 24.012], [-2.518, -6.021, 24.053], [-3.484, -9.337, 24.011], [3.241, -12.691, 23.994]]}}, {"contact_face": "(001)", "contact_strains_percent": [6.7, -0.5], "area_angstrom2": 102.5, "formula": "Nb68Se32Si120", "electron_barrier_eV": 0.4, "hole_barrier_eV": 0.72, "interface_energy_J_per_m2": 0.34, "k_mesh": [4, 2, 1], "largest_force_eV_per_angstrom": 0.077, "relaxation_settled": true, "thickest_mixed_layer_angstrom": 1.2, "contact_atoms": 100, "contact_atoms_over_3.6_angstrom_from_the_semiconductors": 72, "structure_from_the_learned_potential": {"lattice_angstrom": [[-7.693, 0.0, 0.0], [3.846, -13.324, 0.0], [1.028, 0.138, 41.531]], "species": ["Se", "Se", "Se", "Nb", "Nb", "Se", "Nb", "Nb", "Se", "Se", "Se", "Se", "Nb", "Nb", "Nb", "Nb", "Nb", "Nb", "Nb", "Nb", "Nb", "Nb", "Nb", "Nb", "Si", "Si", "Si", "Si", "Si", "Nb", "Si", "Si", "Si", "Si", "Si", "Si", "Si", "Nb", "Si", "Si", "Si", "Si", "Si", "Si", "Si", "Si", "Si", "Si", "Si", "Si", "Si", "Si", "Si", "Si", "Si", "Si", "Si", "Si", "Si", "Si", "Si", "Si", "Si", "Si", "Si", "Si", "Si", "Si", "Si", "Si", "Si", "Si", "Si", "Si", "Si", "Si", "Si", "Si", "Si", "Si", "Si", "Si", "Si", "Si", "Si", "Si", "Si", "Si", "Si", "Si", "Si", "Si", "Si", "Si", "Si", "Si", "Si", "Si", "Si", "Si", "Si", "Si", "Si", "Si", "Si", "Si", "Si", "Si", "Si", "Si", "Si", "Si", "Si", "Si", "Si", "Si", "Si", "Si", "Si", "Si", "Si", "Si", "Si", "Si", "Si", "Si", "Si", "Si", "Si", "Si", "Si", "Si", "Si", "Si", "Nb", "Si", "Si", "Si", "Si", "Si", "Si", "Si", "Si", "Si", "Nb", "Si", "Si", "Si", "Nb", "Nb", "Nb", "Nb", "Nb", "Nb", "Nb", "Nb", "Nb", "Nb", "Nb", "Nb", "Se", "Se", "Se", "Se", "Se", "Nb", "Se", "Nb", "Nb", "Se", "Se", "Nb", "Nb", "Nb", "Nb", "Nb", "Se", "Se", "Se", "Se", "Se", "Se", "Se", "Se", "Nb", "Nb", "Nb", "Nb", "Nb", "Nb", "Nb", "Nb", "Nb", "Nb", "Nb", "Nb", "Nb", "Nb", "Nb", "Nb", "Nb", "Nb", "Nb", "Nb", "Nb", "Nb", "Nb", "Nb", "Se", "Se", "Se", "Se", "Se", "Se", "Se", "Se", "Nb", "Nb", "Nb", "Nb"], "cartesian_positions_angstrom": [[0.253, -1.247, -15.122], [-2.589, -11.22, -15.043], [-0.747, -4.596, -15.103], [-3.218, -5.787, -14.992], [-2.204, -2.356, -14.982], [-1.606, -7.902, -14.997], [-4.129, -9.06, -14.9], [2.612, -12.402, -14.888], [-4.571, -3.576, -14.398], [-3.627, -0.209, -14.323], [-5.557, -6.91, -14.297], [1.22, -10.207, -14.225], [-2.222, -13.176, -13.352], [0.658, -3.17, -13.395], [-1.252, -9.8, -13.185], [-0.292, -6.314, -13.161], [-2.286, -4.163, -12.848], [-3.163, -7.544, -12.688], [-4.057, -10.948, -12.632], [-1.204, -1.0, -12.645], [-4.14, -1.932, -12.332], [-5.208, -5.217, -12.295], [0.766, -11.912, -12.236], [1.602, -8.495, -12.159], [-1.747, -11.748, -11.363], [-6.62, -1.463, -11.376], [-0.866, -8.055, -11.276], [-1.966, -5.897, -11.032], [-2.736, -9.548, -10.884], [-0.185, -3.913, -10.96], [-2.37, -2.628, -10.67], [3.122, -12.775, -10.652], [0.774, -6.377, -10.61], [-5.356, -3.286, -10.523], [2.239, -10.362, -10.515], [-4.487, -6.947, -10.513], [-3.094, -0.365, -10.428], [-0.289, -10.169, -10.106], [-3.865, -13.237, -8.363], [-1.899, -3.282, -8.359], [0.085, -6.58, -8.31], [-2.058, -9.942, -8.24], [-3.903, -6.653, -8.25], [-5.728, -3.288, -8.208], [-3.78, -0.012, -8.2], [1.893, -10.065, -8.188], [-1.909, -5.532, -7.558], [-0.047, -8.816, -7.524], [-1.919, -12.192, -7.518], [0.008, -2.148, -7.525], [-3.802, -2.207, -7.42], [-3.934, -8.835, -7.434], [-5.748, -5.494, -7.413], [1.949, -12.239, -7.385], [0.0, -2.221, -5.104], [1.923, -12.214, -5.104], [0.0, -8.883, -5.104], [-3.846, -2.221, -5.104], [-1.923, -12.214, -5.104], [-3.846, -8.883, -5.104], [-5.77, -5.552, -5.104], [-1.923, -5.552, -5.104], [-5.77, -1.11, -4.318], [-3.846, -11.104, -4.318], [1.923, -7.773, -4.318], [-1.923, -1.11, -4.318], [0.0, -11.104, -4.318], [-1.923, -7.773, -4.318], [-3.846, -4.442, -4.318], [0.0, -4.442, -4.318], [-5.77, -1.11, -1.963], [-3.846, -11.104, -1.963], [1.923, -7.773, -1.963], [-1.923, -1.11, -1.963], [0.0, -11.104, -1.963], [-1.923, -7.773, -1.963], [-3.846, -4.442, -1.963], [0.0, -4.442, -1.963], [-3.846, 0.0, -1.178], [-1.923, -9.993, -1.178], [-3.846, -6.662, -1.178], [0.0, 0.0, -1.178], [1.923, -9.993, -1.178], [0.0, -6.662, -1.178], [-1.923, -3.331, -1.178], [-5.77, -3.331, -1.178], [-3.846, 0.0, 1.178], [-1.923, -9.993, 1.178], [-3.846, -6.662, 1.178], [0.0, 0.0, 1.178], [1.923, -9.993, 1.178], [0.0, -6.662, 1.178], [-1.923, -3.331, 1.178], [-5.77, -3.331, 1.178], [1.923, -12.214, 1.963], [0.0, -8.883, 1.963], [-1.923, -5.552, 1.963], [-1.923, -12.214, 1.963], [-3.846, -8.883, 1.963], [-5.77, -5.552, 1.963], [0.0, -2.221, 1.963], [-3.846, -2.221, 1.963], [1.923, -12.214, 4.318], [0.0, -8.883, 4.318], [-1.923, -5.552, 4.318], [-1.923, -12.214, 4.318], [-3.846, -8.883, 4.318], [-5.77, -5.552, 4.318], [0.0, -2.221, 4.318], [-3.846, -2.221, 4.318], [-3.846, -11.104, 5.104], [1.923, -7.773, 5.104], [0.0, -4.442, 5.104], [0.0, -11.104, 5.104], [-1.923, -7.773, 5.104], [-3.846, -4.442, 5.104], [-5.77, -1.11, 5.104], [-1.923, -1.11, 5.104], [-1.977, -7.722, 7.388], [-0.035, -4.34, 7.416], [-5.767, -1.069, 7.424], [-0.041, -11.131, 7.455], [-1.934, -1.118, 7.487], [-3.848, -4.483, 7.514], [1.856, -7.766, 7.541], [-0.098, -6.545, 8.119], [-5.769, -3.278, 8.134], [-1.915, -9.91, 8.189], [1.849, -10.032, 8.285], [-3.859, -0.019, 8.31], [-1.948, -3.32, 8.382], [-3.858, -6.716, 8.385], [-0.0, -0.086, 8.344], [-3.864, -11.144, 7.55], [-4.74, -8.605, 10.264], [-0.52, -6.21, 10.39], [-5.614, -2.904, 10.405], [-1.413, -9.368, 10.417], [-0.822, -3.776, 10.622], [0.928, -10.135, 10.646], [-5.791, -6.439, 10.732], [-0.184, -13.245, 10.7], [-0.024, -0.712, 10.674], [-3.041, -6.855, 10.849], [-2.93, -2.358, 10.889], [-3.454, -10.692, 11.023], [1.946, -12.248, 11.187], [-4.118, -4.639, 11.244], [0.213, -7.978, 12.098], [1.026, -4.534, 12.175], [-0.933, -11.232, 12.218], [-5.681, -1.205, 12.292], [-1.831, -5.496, 12.618], [-2.682, -8.867, 12.704], [-0.851, -2.266, 12.75], [-3.713, -12.393, 12.793], [2.198, -10.086, 12.941], [-4.589, -6.741, 13.052], [-2.849, -0.146, 13.212], [-3.726, -3.287, 13.372], [0.554, -6.283, 14.186], [-0.34, -9.596, 14.22], [-6.195, -2.925, 14.297], [-1.381, -12.893, 14.336], [-4.318, -8.582, 14.901], [-1.796, -7.397, 14.887], [2.4, -11.889, 14.967], [-0.887, -4.122, 14.919], [-2.761, -10.715, 14.929], [-3.359, -5.285, 14.998], [-2.338, -1.903, 15.084], [0.092, -0.749, 15.007], [-1.315, -2.159, 17.44], [3.474, -12.152, 17.388], [-3.26, -8.812, 17.342], [-2.296, -5.515, 17.374], [0.166, -4.364, 17.349], [-6.545, -1.019, 17.388], [-1.763, -11.002, 17.346], [-0.786, -7.689, 17.322], [-3.756, -3.34, 18.01], [-2.798, 0.015, 18.019], [2.006, -9.984, 17.983], [-4.735, -6.668, 17.986], [-6.275, -2.87, 19.238], [-1.473, -12.835, 19.234], [-0.521, -9.517, 19.213], [0.449, -6.205, 19.22], [-1.408, -3.973, 19.643], [-0.444, -0.607, 19.652], [-3.333, -10.605, 19.631], [-2.371, -7.302, 19.623], [-3.203, -1.703, 19.994], [1.601, -11.671, 19.998], [2.569, -8.37, 19.985], [-4.159, -5.056, 19.984], [1.164, -4.663, 21.5], [-5.572, -1.303, 21.507], [-0.766, -11.292, 21.516], [0.203, -7.994, 21.501], [-0.635, -2.391, 21.842], [-3.518, -12.365, 21.861], [-2.555, -9.05, 21.867], [-1.596, -5.743, 21.848], [-3.462, -3.494, 22.253], [-2.496, -0.141, 22.262], [2.323, -10.146, 22.283], [-4.416, -6.836, 22.266], [-5.98, -3.027, 23.473], [-1.161, -13.007, 23.493], [-0.192, -9.682, 23.51], [0.757, -6.369, 23.487], [-2.212, -1.993, 24.122], [2.613, -11.982, 24.179], [-4.123, -8.66, 24.18], [-3.185, -5.341, 24.124], [-0.728, -4.2, 24.056], [0.242, -0.845, 24.07], [-2.626, -10.837, 24.123], [-1.67, -7.525, 24.135]]}, "structure_relaxed_in_r2scan": {"lattice_angstrom": [[-7.693, 0.0, 0.0], [3.846, -13.324, 0.0], [1.571, -0.152, 41.586]], "species": ["Se", "Se", "Se", "Nb", "Nb", "Se", "Nb", "Nb", "Se", "Se", "Se", "Se", "Nb", "Nb", "Nb", "Nb", "Nb", "Nb", "Nb", "Nb", "Nb", "Nb", "Nb", "Nb", "Si", "Si", "Si", "Si", "Si", "Nb", "Si", "Si", "Si", "Si", "Si", "Si", "Si", "Nb", "Si", "Si", "Si", "Si", "Si", "Si", "Si", "Si", "Si", "Si", "Si", "Si", "Si", "Si", "Si", "Si", "Si", "Si", "Si", "Si", "Si", "Si", "Si", "Si", "Si", "Si", "Si", "Si", "Si", "Si", "Si", "Si", "Si", "Si", "Si", "Si", "Si", "Si", "Si", "Si", "Si", "Si", "Si", "Si", "Si", "Si", "Si", "Si", "Si", "Si", "Si", "Si", "Si", "Si", "Si", "Si", "Si", "Si", "Si", "Si", "Si", "Si", "Si", "Si", "Si", "Si", "Si", "Si", "Si", "Si", "Si", "Si", "Si", "Si", "Si", "Si", "Si", "Si", "Si", "Si", "Si", "Si", "Si", "Si", "Si", "Si", "Si", "Si", "Si", "Si", "Si", "Si", "Si", "Si", "Si", "Si", "Nb", "Si", "Si", "Si", "Si", "Si", "Si", "Si", "Si", "Si", "Nb", "Si", "Si", "Si", "Nb", "Nb", "Nb", "Nb", "Nb", "Nb", "Nb", "Nb", "Nb", "Nb", "Nb", "Nb", "Se", "Se", "Se", "Se", "Se", "Nb", "Se", "Nb", "Nb", "Se", "Se", "Nb", "Nb", "Nb", "Nb", "Nb", "Se", "Se", "Se", "Se", "Se", "Se", "Se", "Se", "Nb", "Nb", "Nb", "Nb", "Nb", "Nb", "Nb", "Nb", "Nb", "Nb", "Nb", "Nb", "Nb", "Nb", "Nb", "Nb", "Nb", "Nb", "Nb", "Nb", "Nb", "Nb", "Nb", "Nb", "Se", "Se", "Se", "Se", "Se", "Se", "Se", "Se", "Nb", "Nb", "Nb", "Nb"], "cartesian_positions_angstrom": [[-0.103, -1.177, -15.146], [-2.961, -11.222, -15.064], [-1.055, -4.558, -15.175], [-3.527, -5.705, -15.06], [-2.543, -2.29, -15.02], [-1.906, -7.855, -15.083], [-4.432, -8.989, -14.98], [2.257, -12.366, -14.933], [-4.918, -3.549, -14.383], [-4.039, -0.197, -14.311], [-5.877, -6.838, -14.346], [0.913, -10.139, -14.246], [-2.612, -13.149, -13.234], [0.287, -3.106, -13.478], [-1.62, -9.765, -13.249], [-0.619, -6.302, -13.229], [-2.551, -4.094, -12.881], [-3.464, -7.462, -12.814], [-4.432, -10.881, -12.688], [-1.532, -0.922, -12.561], [-4.444, -1.94, -12.331], [-5.484, -5.198, -12.291], [0.349, -11.846, -12.321], [1.331, -8.424, -12.212], [-2.029, -11.662, -11.312], [-6.875, -1.639, -11.382], [-1.16, -7.987, -11.375], [-2.286, -5.881, -11.085], [-3.048, -9.439, -10.997], [-0.424, -3.942, -11.047], [-2.566, -2.531, -10.677], [3.565, -12.817, -10.799], [0.566, -6.391, -10.647], [-5.592, -3.371, -10.456], [1.919, -10.361, -10.592], [-4.661, -7.017, -10.563], [-3.298, -0.276, -10.51], [-0.631, -10.034, -10.172], [-3.826, -13.235, -8.39], [-1.922, -3.275, -8.392], [0.035, -6.587, -8.314], [-2.057, -9.971, -8.098], [-3.935, -6.68, -8.319], [-5.718, -3.301, -8.155], [-3.777, -0.032, -8.231], [1.862, -10.056, -8.268], [-1.954, -5.533, -7.575], [-0.059, -8.827, -7.487], [-1.891, -12.216, -7.483], [0.005, -2.158, -7.533], [-3.796, -2.213, -7.411], [-3.961, -8.852, -7.43], [-5.772, -5.521, -7.418], [1.953, -12.229, -7.427], [0.0, -2.221, -5.104], [1.923, -12.214, -5.104], [0.0, -8.883, -5.104], [-3.846, -2.221, -5.104], [-1.923, -12.214, -5.104], [-3.846, -8.883, -5.104], [-5.77, -5.552, -5.104], [-1.923, -5.552, -5.104], [-5.77, -1.11, -4.318], [-3.846, -11.104, -4.318], [1.923, -7.773, -4.318], [-1.923, -1.11, -4.318], [0.0, -11.104, -4.318], [-1.923, -7.773, -4.318], [-3.846, -4.442, -4.318], [0.0, -4.442, -4.318], [-5.77, -1.11, -1.963], [-3.846, -11.104, -1.963], [1.923, -7.773, -1.963], [-1.923, -1.11, -1.963], [0.0, -11.104, -1.963], [-1.923, -7.773, -1.963], [-3.846, -4.442, -1.963], [0.0, -4.442, -1.963], [-3.846, 0.0, -1.178], [-1.923, -9.993, -1.178], [-3.846, -6.662, -1.178], [0.0, 0.0, -1.178], [1.923, -9.993, -1.178], [0.0, -6.662, -1.178], [-1.923, -3.331, -1.178], [-5.77, -3.331, -1.178], [-3.846, 0.0, 1.178], [-1.923, -9.993, 1.178], [-3.846, -6.662, 1.178], [0.0, 0.0, 1.178], [1.923, -9.993, 1.178], [0.0, -6.662, 1.178], [-1.923, -3.331, 1.178], [-5.77, -3.331, 1.178], [1.923, -12.214, 1.963], [0.0, -8.883, 1.963], [-1.923, -5.552, 1.963], [-1.923, -12.214, 1.963], [-3.846, -8.883, 1.963], [-5.77, -5.552, 1.963], [0.0, -2.221, 1.963], [-3.846, -2.221, 1.963], [1.923, -12.214, 4.318], [0.0, -8.883, 4.318], [-1.923, -5.552, 4.318], [-1.923, -12.214, 4.318], [-3.846, -8.883, 4.318], [-5.77, -5.552, 4.318], [0.0, -2.221, 4.318], [-3.846, -2.221, 4.318], [-3.846, -11.104, 5.104], [1.923, -7.773, 5.104], [0.0, -4.442, 5.104], [0.0, -11.104, 5.104], [-1.923, -7.773, 5.104], [-3.846, -4.442, 5.104], [-5.77, -1.11, 5.104], [-1.923, -1.11, 5.104], [-1.962, -7.71, 7.379], [-0.016, -4.352, 7.4], [-5.789, -1.054, 7.428], [-0.056, -11.099, 7.462], [-1.958, -1.095, 7.492], [-3.852, -4.471, 7.525], [1.872, -7.747, 7.572], [-0.085, -6.54, 8.162], [-5.775, -3.265, 8.148], [-1.939, -9.887, 8.19], [1.84, -10.038, 8.333], [-3.886, 0.009, 8.328], [-1.921, -3.324, 8.333], [-3.824, -6.704, 8.394], [-0.031, -0.049, 8.34], [-3.882, -11.109, 7.542], [-4.901, -8.535, 10.364], [-0.656, -6.134, 10.412], [-5.696, -2.839, 10.42], [-1.53, -9.311, 10.42], [-0.997, -3.736, 10.585], [0.818, -10.101, 10.628], [-5.95, -6.35, 10.665], [-0.327, -13.173, 10.699], [-0.097, -0.626, 10.659], [-3.17, -6.812, 10.855], [-3.124, -2.3, 10.95], [-3.561, -10.639, 10.987], [1.843, -12.202, 11.161], [-4.271, -4.617, 11.257], [0.038, -7.941, 12.082], [0.855, -4.451, 12.155], [-1.068, -11.194, 12.206], [-5.847, -1.117, 12.282], [-2.008, -5.432, 12.619], [-2.835, -8.809, 12.697], [-1.044, -2.196, 12.704], [-3.843, -12.334, 12.79], [2.067, -10.036, 12.933], [-4.77, -6.656, 13.04], [-2.972, -0.091, 13.184], [-3.851, -3.232, 13.364], [0.436, -6.204, 14.161], [-0.501, -9.549, 14.202], [-6.323, -2.838, 14.268], [-1.477, -12.843, 14.326], [-4.455, -8.516, 14.903], [-1.918, -7.334, 14.884], [2.243, -11.823, 14.968], [-1.016, -4.078, 14.905], [-2.902, -10.684, 14.926], [-3.507, -5.229, 15.017], [-2.496, -1.841, 15.102], [-0.041, -0.687, 15.009], [-1.351, -2.117, 17.421], [3.434, -12.141, 17.359], [-3.292, -8.777, 17.32], [-2.337, -5.489, 17.363], [0.128, -4.354, 17.3], [-6.571, -1.018, 17.337], [-1.802, -10.999, 17.305], [-0.818, -7.686, 17.279], [-3.744, -3.303, 18.044], [-2.793, 0.05, 18.051], [2.024, -9.958, 18.021], [-4.73, -6.633, 18.016], [-6.33, -2.856, 19.17], [-1.522, -12.823, 19.169], [-0.557, -9.507, 19.146], [0.402, -6.187, 19.154], [-1.413, -4.014, 19.649], [-0.441, -0.66, 19.662], [-3.341, -10.658, 19.645], [-2.371, -7.345, 19.634], [-3.213, -1.612, 20.05], [1.593, -11.593, 20.062], [2.554, -8.283, 20.032], [-4.18, -4.967, 20.036], [1.232, -4.911, 21.45], [-5.494, -1.556, 21.464], [-0.689, -11.559, 21.468], [0.277, -8.251, 21.445], [-0.57, -2.512, 21.842], [-3.454, -12.499, 21.864], [-2.484, -9.181, 21.851], [-1.539, -5.865, 21.843], [-3.352, -3.686, 22.33], [-2.381, -0.332, 22.342], [2.433, -10.337, 22.356], [-4.3, -7.023, 22.335], [-5.922, -3.228, 23.454], [-1.099, -13.218, 23.474], [-0.147, -9.889, 23.478], [0.814, -6.571, 23.449], [-2.11, -2.174, 24.184], [2.713, -12.16, 24.243], [-4.011, -8.843, 24.214], [-3.092, -5.508, 24.177], [-0.621, -4.398, 24.08], [0.348, -1.048, 24.124], [-2.524, -11.056, 24.161], [-1.565, -7.716, 24.149]]}}, {"contact_face": "(001)", "contact_strains_percent": [-3.0, -4.2], "area_angstrom2": 89.7, "formula": "Nb51Se32Si110", "electron_barrier_eV": 0.52, "hole_barrier_eV": 0.6, "interface_energy_J_per_m2": 0.41, "depth_of_the_deepest_atom_whose_bonding_differs_from_the_bulks_angstrom": 4.0, "k_mesh": [4, 2, 1], "largest_force_eV_per_angstrom": 0.037, "relaxation_settled": true, "thickest_mixed_layer_angstrom": 1.9, "contact_atoms": 83, "contact_atoms_over_3.6_angstrom_from_the_semiconductors": 59, "structure_from_the_learned_potential": {"lattice_angstrom": [[0.0, 6.662, 0.0], [-13.463, -3.331, 0.0], [0.21, 0.605, 41.305]], "species": ["Se", "Se", "Se", "Se", "Nb", "Nb", "Nb", "Nb", "Nb", "Nb", "Nb", "Nb", "Se", "Se", "Se", "Se", "Se", "Se", "Se", "Se", "Si", "Si", "Si", "Si", "Si", "Si", "Si", "Si", "Si", "Si", "Si", "Si", "Si", "Si", "Si", "Si", "Si", "Si", "Si", "Si", "Si", "Si", "Si", "Si", "Si", "Si", "Si", "Si", "Si", "Si", "Si", "Si", "Si", "Si", "Si", "Si", "Si", "Si", "Si", "Si", "Si", "Si", "Si", "Si", "Si", "Si", "Si", "Si", "Si", "Si", "Si", "Si", "Si", "Si", "Si", "Si", "Si", "Si", "Si", "Si", "Si", "Si", "Si", "Si", "Si", "Si", "Si", "Si", "Si", "Si", "Si", "Si", "Si", "Si", "Si", "Si", "Si", "Si", "Si", "Si", "Si", "Si", "Si", "Si", "Si", "Si", "Si", "Si", "Si", "Si", "Si", "Si", "Si", "Si", "Si", "Si", "Si", "Si", "Nb", "Si", "Si", "Si", "Si", "Si", "Si", "Si", "Si", "Si", "Si", "Si", "Si", "Nb", "Nb", "Nb", "Nb", "Nb", "Nb", "Nb", "Nb", "Nb", "Nb", "Se", "Se", "Se", "Se", "Se", "Se", "Nb", "Nb", "Se", "Se", "Nb", "Nb", "Nb", "Nb", "Nb", "Nb", "Se", "Se", "Se", "Se", "Se", "Se", "Se", "Se", "Nb", "Nb", "Nb", "Nb", "Nb", "Nb", "Nb", "Nb", "Nb", "Nb", "Nb", "Nb", "Nb", "Nb", "Nb", "Nb", "Nb", "Nb", "Nb", "Nb", "Nb", "Nb", "Nb", "Nb", "Se", "Se", "Se", "Se"], "cartesian_positions_angstrom": [[-6.961, 4.823, -16.852], [-6.998, 1.477, -16.773], [-0.243, 3.171, -16.714], [-0.286, 6.522, -16.677], [-8.939, 3.157, -16.599], [-8.941, -0.203, -16.541], [-2.204, 4.831, -16.459], [-2.219, 1.543, -16.422], [-7.723, 4.766, -14.463], [-1.05, 3.242, -14.28], [-7.734, 1.528, -14.263], [-1.152, -0.237, -14.148], [-9.671, 3.154, -14.129], [-3.088, 4.79, -14.054], [-5.845, 3.151, -14.005], [-2.947, 1.577, -13.771], [-9.558, -0.255, -13.639], [-12.547, 1.615, -13.632], [-5.908, -0.269, -13.544], [-12.784, -1.783, -13.374], [-7.745, 2.108, -11.591], [-1.844, 5.692, -11.568], [-3.776, 2.19, -11.446], [-11.731, 2.145, -11.384], [-9.601, -1.066, -11.336], [-5.802, -1.013, -11.316], [-13.403, -1.183, -11.226], [-5.812, 3.301, -10.829], [-9.669, 3.271, -10.803], [-1.888, 3.428, -10.744], [-3.788, -0.01, -10.602], [-11.525, -0.007, -10.501], [-7.715, 0.034, -10.478], [-0.055, 6.631, -10.413], [-5.755, 3.329, -8.381], [-9.627, 3.331, -8.366], [-1.916, 3.349, -8.33], [-3.831, 0.003, -8.246], [-11.524, 0.003, -8.17], [-7.694, -0.007, -8.164], [-13.454, 3.328, -8.113], [-7.686, 4.405, -7.494], [-3.851, 4.432, -7.492], [-5.754, 1.132, -7.473], [-1.928, 1.14, -7.457], [-9.607, 1.142, -7.449], [-11.504, -2.23, -7.442], [-0.01, 4.424, -7.438], [-7.693, 4.442, -5.104], [-3.846, 4.442, -5.104], [-5.77, 1.11, -5.104], [0.0, 4.442, -5.104], [-1.923, 1.11, -5.104], [-9.616, 1.11, -5.104], [-11.539, -2.221, -5.104], [-5.77, -1.11, -4.318], [-1.923, 5.552, -4.318], [-3.846, 2.221, -4.318], [-11.539, 2.221, -4.318], [0.0, 2.221, -4.318], [-7.693, 2.221, -4.318], [-9.616, -1.11, -4.318], [-5.77, -1.11, -1.963], [-1.923, 5.552, -1.963], [-3.846, 2.221, -1.963], [-11.539, 2.221, -1.963], [0.0, 2.221, -1.963], [-7.693, 2.221, -1.963], [-9.616, -1.11, -1.963], [-3.846, 0.0, -1.178], [0.0, 6.662, -1.178], [-1.923, 3.331, -1.178], [-9.616, 3.331, -1.178], [-11.539, 0.0, -1.178], [-5.77, 3.331, -1.178], [-7.693, 0.0, -1.178], [-3.846, 0.0, 1.178], [0.0, 6.662, 1.178], [-1.923, 3.331, 1.178], [-9.616, 3.331, 1.178], [-11.539, 0.0, 1.178], [-5.77, 3.331, 1.178], [-7.693, 0.0, 1.178], [-1.923, 1.11, 1.963], [-11.539, -2.221, 1.963], [0.0, 4.442, 1.963], [-7.693, 4.442, 1.963], [-9.616, 1.11, 1.963], [-3.846, 4.442, 1.963], [-5.77, 1.11, 1.963], [-1.923, 1.11, 4.318], [-11.539, -2.221, 4.318], [0.0, 4.442, 4.318], [-7.693, 4.442, 4.318], [-9.616, 1.11, 4.318], [-3.846, 4.442, 4.318], [-5.77, 1.11, 4.318], [0.0, 2.221, 5.104], [-9.616, -1.11, 5.104], [-11.539, 2.221, 5.104], [-5.77, -1.11, 5.104], [-7.693, 2.221, 5.104], [-1.923, 5.552, 5.104], [-3.846, 2.221, 5.104], [-3.871, 2.275, 7.391], [-5.856, -1.038, 7.445], [-11.504, 2.244, 7.43], [-13.438, -1.141, 7.485], [-9.572, -1.115, 7.482], [-7.714, 2.189, 7.489], [-3.865, 0.048, 8.05], [-5.801, 3.4, 8.144], [-11.49, -0.024, 8.279], [-1.924, 5.479, 7.531], [-1.947, 3.205, 8.331], [-9.537, 3.371, 8.422], [-13.503, 3.318, 8.36], [-7.74, 0.027, 8.518], [-11.672, 1.979, 9.963], [-3.92, 0.412, 10.314], [-9.553, 0.459, 10.392], [-5.804, 3.707, 10.466], [-2.412, 2.363, 10.564], [-8.594, 3.765, 10.678], [-2.254, 5.312, 10.673], [-0.1, 0.352, 10.805], [-0.114, 3.808, 10.895], [-7.076, -0.94, 11.04], [-7.173, 1.871, 11.236], [-11.304, -2.778, 11.625], [-11.394, 0.355, 11.896], [-4.546, 5.393, 12.11], [-4.558, 2.108, 12.104], [-9.534, 2.129, 12.506], [-9.422, -1.204, 12.48], [-2.098, 0.457, 12.536], [-2.118, 3.782, 12.658], [-13.05, 2.154, 12.926], [-13.088, -1.275, 12.886], [-6.964, 3.768, 13.187], [-6.933, 0.39, 13.241], [-4.438, 0.419, 14.16], [-4.444, 3.76, 14.216], [-11.024, -1.25, 14.607], [-11.082, 2.105, 14.664], [-0.462, 3.767, 14.875], [-0.487, 0.434, 14.879], [-2.505, 2.096, 14.917], [-2.507, 5.442, 14.931], [-7.21, -1.26, 15.193], [-7.139, 2.098, 15.194], [-9.227, 0.471, 15.202], [-9.218, 3.713, 15.21], [-8.119, -1.241, 17.554], [-1.406, 0.435, 17.323], [-8.12, 2.099, 17.542], [-1.409, 3.762, 17.318], [-3.38, 2.098, 17.511], [-10.092, 0.429, 17.707], [-3.378, 5.43, 17.514], [-10.097, 3.76, 17.709], [-12.942, -1.231, 17.994], [-6.174, 0.428, 18.103], [-12.945, 2.097, 17.995], [-6.169, 3.761, 18.105], [-10.724, -1.236, 19.751], [-3.951, 0.432, 19.693], [-10.724, 2.094, 19.748], [-3.95, 3.765, 19.693], [-1.684, 2.101, 19.857], [-8.41, 0.431, 19.965], [-1.684, 5.434, 19.855], [-8.41, 3.759, 19.959], [-6.225, -1.236, 20.126], [-12.997, -2.898, 20.051], [-6.222, 2.095, 20.122], [-12.998, 0.433, 20.053], [-3.875, 2.109, 22.139], [-10.688, 0.436, 22.166], [-3.874, 5.441, 22.137], [-10.676, 3.761, 22.166], [-8.51, -1.223, 22.323], [-1.736, 0.454, 22.302], [-8.503, 2.081, 22.316], [-1.739, 3.774, 22.306], [-12.935, -1.225, 22.508], [-6.162, 0.443, 22.515], [-12.933, 2.117, 22.506], [-6.161, 3.746, 22.513], [-10.704, -1.234, 24.226], [-3.924, 0.456, 24.204], [-10.697, 2.087, 24.24], [-3.938, 3.774, 24.199]]}, "structure_relaxed_in_r2scan": {"lattice_angstrom": [[0.0, 6.662, 0.0], [-13.463, -3.331, 0.0], [0.105, 0.601, 41.304]], "species": ["Se", "Se", "Se", "Se", "Nb", "Nb", "Nb", "Nb", "Nb", "Nb", "Nb", "Nb", "Se", "Se", "Se", "Se", "Se", "Se", "Se", "Se", "Si", "Si", "Si", "Si", "Si", "Si", "Si", "Si", "Si", "Si", "Si", "Si", "Si", "Si", "Si", "Si", "Si", "Si", "Si", "Si", "Si", "Si", "Si", "Si", "Si", "Si", "Si", "Si", "Si", "Si", "Si", "Si", "Si", "Si", "Si", "Si", "Si", "Si", "Si", "Si", "Si", "Si", "Si", "Si", "Si", "Si", "Si", "Si", "Si", "Si", "Si", "Si", "Si", "Si", "Si", "Si", "Si", "Si", "Si", "Si", "Si", "Si", "Si", "Si", "Si", "Si", "Si", "Si", "Si", "Si", "Si", "Si", "Si", "Si", "Si", "Si", "Si", "Si", "Si", "Si", "Si", "Si", "Si", "Si", "Si", "Si", "Si", "Si", "Si", "Si", "Si", "Si", "Si", "Si", "Si", "Si", "Si", "Si", "Nb", "Si", "Si", "Si", "Si", "Si", "Si", "Si", "Si", "Si", "Si", "Si", "Si", "Nb", "Nb", "Nb", "Nb", "Nb", "Nb", "Nb", "Nb", "Nb", "Nb", "Se", "Se", "Se", "Se", "Se", "Se", "Nb", "Nb", "Se", "Se", "Nb", "Nb", "Nb", "Nb", "Nb", "Nb", "Se", "Se", "Se", "Se", "Se", "Se", "Se", "Se", "Nb", "Nb", "Nb", "Nb", "Nb", "Nb", "Nb", "Nb", "Nb", "Nb", "Nb", "Nb", "Nb", "Nb", "Nb", "Nb", "Nb", "Nb", "Nb", "Nb", "Nb", "Nb", "Nb", "Nb", "Se", "Se", "Se", "Se"], "cartesian_positions_angstrom": [[-6.916, 4.798, -16.855], [-6.948, 1.445, -16.801], [-0.209, 3.133, -16.76], [-0.232, 6.495, -16.732], [-8.88, 3.128, -16.566], [-8.895, -0.231, -16.514], [-2.146, 4.814, -16.482], [-2.178, 1.495, -16.428], [-7.747, 4.774, -14.465], [-1.109, 3.157, -14.333], [-7.742, 1.523, -14.245], [-1.182, -0.254, -14.136], [-9.679, 3.145, -14.11], [-3.087, 4.75, -14.089], [-5.866, 3.143, -13.951], [-2.981, 1.527, -13.756], [-9.553, -0.254, -13.596], [-12.581, 1.61, -13.597], [-5.887, -0.282, -13.565], [-12.795, -1.775, -13.378], [-7.76, 2.09, -11.593], [-1.852, 5.728, -11.554], [-3.813, 2.206, -11.404], [-11.742, 2.149, -11.352], [-9.617, -1.074, -11.288], [-5.807, -1.014, -11.315], [-13.421, -1.182, -11.211], [-5.844, 3.307, -10.822], [-9.669, 3.256, -10.796], [-1.907, 3.452, -10.749], [-3.798, -0.007, -10.594], [-11.547, -0.014, -10.488], [-7.716, 0.037, -10.472], [-0.07, 6.636, -10.393], [-5.771, 3.34, -8.373], [-9.631, 3.334, -8.357], [-1.925, 3.353, -8.33], [-3.841, 0.006, -8.24], [-11.532, 0.005, -8.156], [-7.697, -0.007, -8.158], [-13.454, 3.332, -8.099], [-7.696, 4.407, -7.488], [-3.858, 4.431, -7.493], [-5.76, 1.14, -7.472], [-1.936, 1.14, -7.458], [-9.612, 1.142, -7.448], [-11.505, -2.23, -7.439], [-0.02, 4.423, -7.436], [-7.693, 4.442, -5.104], [-3.846, 4.442, -5.104], [-5.77, 1.11, -5.104], [0.0, 4.442, -5.104], [-1.923, 1.11, -5.104], [-9.616, 1.11, -5.104], [-11.539, -2.221, -5.104], [-5.77, -1.11, -4.318], [-1.923, 5.552, -4.318], [-3.846, 2.221, -4.318], [-11.539, 2.221, -4.318], [0.0, 2.221, -4.318], [-7.693, 2.221, -4.318], [-9.616, -1.11, -4.318], [-5.77, -1.11, -1.963], [-1.923, 5.552, -1.963], [-3.846, 2.221, -1.963], [-11.539, 2.221, -1.963], [0.0, 2.221, -1.963], [-7.693, 2.221, -1.963], [-9.616, -1.11, -1.963], [-3.846, 0.0, -1.178], [0.0, 6.662, -1.178], [-1.923, 3.331, -1.178], [-9.616, 3.331, -1.178], [-11.539, 0.0, -1.178], [-5.77, 3.331, -1.178], [-7.693, 0.0, -1.178], [-3.846, 0.0, 1.178], [0.0, 6.662, 1.178], [-1.923, 3.331, 1.178], [-9.616, 3.331, 1.178], [-11.539, 0.0, 1.178], [-5.77, 3.331, 1.178], [-7.693, 0.0, 1.178], [-1.923, 1.11, 1.963], [-11.539, -2.221, 1.963], [0.0, 4.442, 1.963], [-7.693, 4.442, 1.963], [-9.616, 1.11, 1.963], [-3.846, 4.442, 1.963], [-5.77, 1.11, 1.963], [-1.923, 1.11, 4.318], [-11.539, -2.221, 4.318], [0.0, 4.442, 4.318], [-7.693, 4.442, 4.318], [-9.616, 1.11, 4.318], [-3.846, 4.442, 4.318], [-5.77, 1.11, 4.318], [0.0, 2.221, 5.104], [-9.616, -1.11, 5.104], [-11.539, 2.221, 5.104], [-5.77, -1.11, 5.104], [-7.693, 2.221, 5.104], [-1.923, 5.552, 5.104], [-3.846, 2.221, 5.104], [-3.856, 2.258, 7.402], [-5.837, -1.063, 7.458], [-11.524, 2.207, 7.428], [-13.432, -1.144, 7.472], [-9.577, -1.127, 7.495], [-7.739, 2.177, 7.488], [-3.833, 0.013, 8.035], [-5.812, 3.363, 8.151], [-11.5, -0.036, 8.259], [-1.899, 5.454, 7.494], [-1.922, 3.215, 8.328], [-9.56, 3.347, 8.442], [-13.497, 3.307, 8.336], [-7.727, 0.013, 8.524], [-11.632, 1.952, 10.003], [-3.851, 0.368, 10.297], [-9.549, 0.432, 10.389], [-5.809, 3.664, 10.478], [-2.21, 2.269, 10.577], [-8.619, 3.711, 10.68], [-2.276, 5.19, 10.607], [-0.131, 0.297, 10.759], [-0.098, 3.801, 10.863], [-7.11, -0.999, 11.028], [-7.195, 1.806, 11.185], [-11.29, -2.777, 11.619], [-11.389, 0.256, 11.876], [-4.512, 5.351, 12.112], [-4.497, 2.053, 12.109], [-9.509, 2.057, 12.545], [-9.379, -1.25, 12.52], [-2.061, 0.372, 12.511], [-2.078, 3.72, 12.665], [-13.052, 2.103, 12.934], [-13.172, -1.294, 12.926], [-6.864, 3.707, 13.154], [-6.842, 0.36, 13.192], [-4.398, 0.376, 14.142], [-4.413, 3.708, 14.198], [-11.043, -1.286, 14.596], [-11.068, 2.071, 14.642], [-0.432, 3.726, 14.864], [-0.478, 0.389, 14.871], [-2.466, 2.052, 14.989], [-2.468, 5.379, 14.991], [-7.194, -1.292, 15.146], [-7.17, 2.055, 15.153], [-9.214, 0.398, 15.188], [-9.213, 3.707, 15.203], [-8.151, -1.269, 17.506], [-1.463, 0.397, 17.284], [-8.153, 2.061, 17.508], [-1.453, 3.73, 17.266], [-3.399, 2.069, 17.549], [-10.126, 0.396, 17.691], [-3.402, 5.391, 17.55], [-10.125, 3.73, 17.686], [-12.987, -1.268, 17.993], [-6.202, 0.396, 18.109], [-12.982, 2.065, 17.992], [-6.206, 3.732, 18.113], [-10.748, -1.267, 19.77], [-3.994, 0.407, 19.725], [-10.756, 2.065, 19.772], [-3.994, 3.731, 19.732], [-1.733, 2.066, 19.872], [-8.468, 0.393, 19.964], [-1.735, 5.394, 19.867], [-8.47, 3.728, 19.954], [-6.293, -1.266, 20.116], [-13.05, -2.933, 20.031], [-6.291, 2.065, 20.112], [-13.05, 0.4, 20.028], [-3.914, 2.072, 22.137], [-10.711, 0.405, 22.155], [-3.905, 5.403, 22.137], [-10.699, 3.733, 22.165], [-8.539, -1.254, 22.297], [-1.772, 0.422, 22.281], [-8.541, 2.06, 22.294], [-1.776, 3.741, 22.279], [-12.97, -1.256, 22.435], [-6.211, 0.408, 22.446], [-12.974, 2.081, 22.433], [-6.217, 3.713, 22.458], [-10.752, -1.262, 24.197], [-3.989, 0.415, 24.173], [-10.749, 2.057, 24.206], [-3.988, 3.738, 24.172]]}}, {"contact_face": "(100)", "contact_strains_percent": [2.9, -3.0], "area_angstrom2": 64.1, "formula": "Nb40Se16Si76", "electron_barrier_eV": 0.44, "hole_barrier_eV": 0.68, "interface_energy_J_per_m2": 0.81, "rough_electron_barriers_at_the_semiconductors_upper_and_lower_faces_from_the_field_in_its_middle_eV": [0.52, 0.35], "depth_of_the_deepest_atom_whose_bonding_differs_from_the_bulks_angstrom": 4.0, "k_mesh": [4, 4, 1], "largest_force_eV_per_angstrom": 0.076, "relaxation_settled": true, "thickest_mixed_layer_angstrom": 1.1, "contact_atoms": 56, "contact_atoms_over_3.6_angstrom_from_the_semiconductors": 36, "structure_from_the_learned_potential": {"lattice_angstrom": [[0.0, 6.662, 0.0], [-9.616, -3.331, 0.0], [2.046, 4.041, 39.344]], "species": ["Se", "Se", "Nb", "Nb", "Nb", "Nb", "Se", "Se", "Nb", "Nb", "Nb", "Nb", "Nb", "Nb", "Nb", "Nb", "Si", "Si", "Si", "Si", "Si", "Si", "Si", "Si", "Nb", "Si", "Si", "Si", "Si", "Si", "Si", "Si", "Si", "Si", "Si", "Si", "Si", "Si", "Si", "Si", "Si", "Si", "Si", "Si", "Si", "Si", "Si", "Si", "Si", "Si", "Si", "Si", "Si", "Si", "Si", "Si", "Si", "Si", "Si", "Si", "Si", "Si", "Si", "Si", "Si", "Si", "Si", "Si", "Si", "Si", "Si", "Si", "Si", "Si", "Si", "Si", "Si", "Si", "Si", "Si", "Si", "Si", "Si", "Si", "Si", "Si", "Si", "Si", "Si", "Si", "Si", "Si", "Nb", "Nb", "Nb", "Nb", "Nb", "Si", "Nb", "Nb", "Se", "Se", "Nb", "Nb", "Nb", "Nb", "Se", "Se", "Se", "Se", "Nb", "Nb", "Nb", "Nb", "Se", "Se", "Nb", "Nb", "Nb", "Nb", "Nb", "Nb", "Nb", "Nb", "Se", "Se", "Nb", "Nb", "Nb", "Nb", "Se", "Se"], "cartesian_positions_angstrom": [[-9.23, -1.044, -15.056], [-9.234, 2.356, -15.045], [-4.034, -1.033, -15.021], [-4.039, 2.333, -15.018], [-1.664, 0.645, -14.985], [-1.627, 3.982, -14.972], [-6.012, 0.648, -14.172], [-6.035, 3.993, -14.123], [-8.444, 0.656, -13.222], [-8.527, -2.668, -13.004], [-1.352, 2.297, -12.673], [-3.738, 0.616, -12.7], [-1.338, 5.634, -12.626], [-3.715, 3.964, -12.643], [-6.11, 2.313, -12.104], [-6.083, -1.017, -12.058], [-8.63, -0.67, -11.14], [-8.551, 2.053, -11.122], [-0.443, 0.637, -10.793], [-3.383, 2.221, -10.776], [-3.392, -0.949, -10.714], [-1.503, 3.904, -10.647], [-5.078, 3.913, -10.342], [-5.114, 0.692, -10.347], [-7.577, -2.558, -9.936], [-7.746, -0.052, -8.42], [-0.026, 0.012, -8.345], [-1.914, 3.416, -8.328], [-3.812, -0.031, -8.33], [-5.738, 3.309, -8.113], [-5.805, 1.02, -7.523], [-1.918, 1.174, -7.528], [-9.6, 1.109, -7.483], [-3.826, 4.46, -7.425], [-7.735, -2.176, -7.393], [-7.693, -2.221, -5.104], [-3.846, 4.442, -5.104], [-5.77, 1.11, -5.104], [0.0, 4.442, -5.104], [-1.923, 1.11, -5.104], [-5.77, -1.11, -4.318], [-1.923, 5.552, -4.318], [-3.846, 2.221, -4.318], [-7.693, 2.221, -4.318], [0.0, 2.221, -4.318], [-5.77, -1.11, -1.963], [-1.923, 5.552, -1.963], [-3.846, 2.221, -1.963], [-7.693, 2.221, -1.963], [0.0, 2.221, -1.963], [-3.846, 0.0, -1.178], [0.0, 6.662, -1.178], [-1.923, 3.331, -1.178], [-5.77, 3.331, -1.178], [-7.693, 0.0, -1.178], [-3.846, 0.0, 1.178], [0.0, 6.662, 1.178], [-1.923, 3.331, 1.178], [-5.77, 3.331, 1.178], [-7.693, 0.0, 1.178], [-1.923, 1.11, 1.963], [-7.693, -2.221, 1.963], [0.0, 4.442, 1.963], [-3.846, 4.442, 1.963], [-5.77, 1.11, 1.963], [-1.923, 1.11, 4.318], [-7.693, -2.221, 4.318], [0.0, 4.442, 4.318], [-3.846, 4.442, 4.318], [-5.77, 1.11, 4.318], [0.0, 2.221, 5.104], [-5.77, -1.11, 5.104], [-7.693, 2.221, 5.104], [-1.923, 5.552, 5.104], [-3.846, 2.221, 5.104], [-0.022, 2.208, 7.394], [-5.767, -1.11, 7.484], [-3.819, 2.198, 7.488], [-7.774, 2.253, 7.477], [-1.875, 5.583, 7.494], [-5.79, 3.295, 8.153], [-7.741, -0.001, 8.156], [-1.889, 3.343, 8.232], [-3.818, -0.038, 8.293], [-0.017, 0.104, 8.421], [-6.248, 3.029, 10.413], [-8.202, -0.181, 10.415], [-1.48, 3.143, 10.533], [-3.288, -0.348, 10.612], [-0.014, 1.042, 10.745], [-4.69, 1.449, 11.291], [-4.851, 4.697, 11.338], [-7.398, -2.086, 12.218], [-7.184, 1.488, 12.279], [-2.184, 1.354, 12.372], [-9.542, 0.006, 12.555], [-2.382, 4.709, 12.577], [-0.084, 6.153, 12.771], [-4.844, -0.238, 13.2], [-4.748, 3.015, 13.267], [-7.276, -0.322, 14.192], [-7.094, 3.039, 14.363], [-1.941, -0.244, 14.778], [-1.971, 3.01, 14.844], [-9.227, -2.02, 14.91], [-9.221, 1.37, 15.048], [-3.932, 4.74, 15.066], [-3.989, 1.36, 15.166], [-7.564, -1.963, 17.219], [-7.544, 1.353, 17.249], [-9.6, -0.312, 17.353], [-9.591, 3.029, 17.345], [-2.353, 1.364, 17.323], [-2.343, 4.698, 17.284], [-4.36, 3.041, 18.116], [-4.361, -0.313, 18.12], [-6.824, -0.313, 19.181], [-6.826, 3.036, 19.175], [-9.265, -1.967, 19.58], [-9.267, 1.363, 19.58], [-2.03, 3.033, 19.771], [-2.029, -0.302, 19.767], [-4.438, 1.366, 20.14], [-4.448, 4.694, 20.15], [-6.908, -1.971, 21.208], [-6.906, 1.362, 21.189], [-8.926, -0.303, 22.002], [-8.926, 3.026, 22.0], [-1.721, 1.366, 21.996], [-1.726, 4.698, 21.987], [-3.771, 3.029, 22.12], [-3.771, -0.296, 22.12]]}, "structure_relaxed_in_r2scan": {"lattice_angstrom": [[0.0, 6.662, 0.0], [-9.616, -3.331, 0.0], [1.841, 4.348, 39.399]], "species": ["Se", "Se", "Nb", "Nb", "Nb", "Nb", "Se", "Se", "Nb", "Nb", "Nb", "Nb", "Nb", "Nb", "Nb", "Nb", "Si", "Si", "Si", "Si", "Si", "Si", "Si", "Si", "Nb", "Si", "Si", "Si", "Si", "Si", "Si", "Si", "Si", "Si", "Si", "Si", "Si", "Si", "Si", "Si", "Si", "Si", "Si", "Si", "Si", "Si", "Si", "Si", "Si", "Si", "Si", "Si", "Si", "Si", "Si", "Si", "Si", "Si", "Si", "Si", "Si", "Si", "Si", "Si", "Si", "Si", "Si", "Si", "Si", "Si", "Si", "Si", "Si", "Si", "Si", "Si", "Si", "Si", "Si", "Si", "Si", "Si", "Si", "Si", "Si", "Si", "Si", "Si", "Si", "Si", "Si", "Si", "Nb", "Nb", "Nb", "Nb", "Nb", "Si", "Nb", "Nb", "Se", "Se", "Nb", "Nb", "Nb", "Nb", "Se", "Se", "Se", "Se", "Nb", "Nb", "Nb", "Nb", "Se", "Se", "Nb", "Nb", "Nb", "Nb", "Nb", "Nb", "Nb", "Nb", "Se", "Se", "Nb", "Nb", "Nb", "Nb", "Se", "Se"], "cartesian_positions_angstrom": [[-9.185, -1.321, -15.026], [-9.167, 2.072, -15.041], [-3.92, -1.3, -15.12], [-3.921, 2.062, -15.113], [-1.599, 0.353, -14.991], [-1.567, 3.705, -15.006], [-5.908, 0.386, -14.244], [-5.943, 3.708, -14.248], [-8.34, 0.39, -13.181], [-8.403, -2.954, -12.962], [-1.225, 2.015, -12.643], [-3.618, 0.339, -12.778], [-1.196, 5.349, -12.636], [-3.614, 3.675, -12.762], [-5.988, 2.077, -12.192], [-5.991, -1.328, -12.183], [-8.516, -0.889, -11.076], [-8.407, 1.754, -11.044], [-0.377, 0.356, -10.763], [-3.295, 1.952, -10.812], [-3.279, -1.278, -10.801], [-1.41, 3.658, -10.653], [-4.928, 3.67, -10.364], [-4.973, 0.348, -10.387], [-7.442, -2.794, -9.934], [-7.726, -0.011, -8.491], [-0.043, -0.003, -8.377], [-1.889, 3.393, -8.32], [-3.884, 0.036, -8.275], [-5.649, 3.313, -8.075], [-5.823, 1.043, -7.44], [-1.92, 1.164, -7.517], [-9.574, 1.095, -7.494], [-3.772, 4.503, -7.424], [-7.709, -2.129, -7.431], [-7.693, -2.221, -5.104], [-3.846, 4.442, -5.104], [-5.77, 1.11, -5.104], [0.0, 4.442, -5.104], [-1.923, 1.11, -5.104], [-5.77, -1.11, -4.318], [-1.923, 5.552, -4.318], [-3.846, 2.221, -4.318], [-7.693, 2.221, -4.318], [0.0, 2.221, -4.318], [-5.77, -1.11, -1.963], [-1.923, 5.552, -1.963], [-3.846, 2.221, -1.963], [-7.693, 2.221, -1.963], [0.0, 2.221, -1.963], [-3.846, 0.0, -1.178], [0.0, 6.662, -1.178], [-1.923, 3.331, -1.178], [-5.77, 3.331, -1.178], [-7.693, 0.0, -1.178], [-3.846, 0.0, 1.178], [0.0, 6.662, 1.178], [-1.923, 3.331, 1.178], [-5.77, 3.331, 1.178], [-7.693, 0.0, 1.178], [-1.923, 1.11, 1.963], [-7.693, -2.221, 1.963], [0.0, 4.442, 1.963], [-3.846, 4.442, 1.963], [-5.77, 1.11, 1.963], [-1.923, 1.11, 4.318], [-7.693, -2.221, 4.318], [0.0, 4.442, 4.318], [-3.846, 4.442, 4.318], [-5.77, 1.11, 4.318], [0.0, 2.221, 5.104], [-5.77, -1.11, 5.104], [-7.693, 2.221, 5.104], [-1.923, 5.552, 5.104], [-3.846, 2.221, 5.104], [-0.023, 2.223, 7.4], [-5.76, -1.11, 7.474], [-3.822, 2.192, 7.485], [-7.763, 2.258, 7.468], [-1.878, 5.584, 7.503], [-5.786, 3.294, 8.142], [-7.727, -0.0, 8.141], [-1.901, 3.337, 8.254], [-3.815, -0.043, 8.314], [-0.01, 0.114, 8.412], [-6.188, 3.079, 10.418], [-7.992, -0.166, 10.416], [-1.63, 3.155, 10.579], [-3.262, -0.294, 10.642], [0.003, 1.095, 10.71], [-4.644, 1.526, 11.271], [-4.811, 4.736, 11.31], [-7.405, -2.042, 12.216], [-7.152, 1.483, 12.285], [-2.155, 1.375, 12.404], [-9.526, 0.001, 12.512], [-2.346, 4.752, 12.586], [-0.012, 6.215, 12.737], [-4.794, -0.19, 13.134], [-4.704, 3.09, 13.253], [-7.178, -0.296, 14.191], [-7.023, 3.073, 14.367], [-1.82, -0.225, 14.804], [-1.846, 3.068, 14.826], [-9.141, -1.982, 14.916], [-9.168, 1.407, 15.044], [-3.848, 4.78, 15.062], [-3.866, 1.403, 15.094], [-7.591, -1.922, 17.235], [-7.565, 1.384, 17.258], [-9.608, -0.273, 17.365], [-9.586, 3.056, 17.345], [-2.309, 1.397, 17.327], [-2.31, 4.747, 17.323], [-4.359, 3.069, 18.075], [-4.358, -0.27, 18.084], [-6.819, -0.269, 19.212], [-6.817, 3.065, 19.212], [-9.294, -1.937, 19.621], [-9.298, 1.4, 19.613], [-2.048, 3.067, 19.716], [-2.041, -0.271, 19.71], [-4.517, 1.403, 20.081], [-4.523, 4.723, 20.082], [-6.967, -1.936, 21.23], [-6.964, 1.4, 21.223], [-9.026, -0.266, 21.983], [-9.022, 3.051, 21.98], [-1.756, 1.4, 21.969], [-1.755, 4.728, 21.957], [-3.788, 3.065, 22.061], [-3.782, -0.268, 22.052]]}}], "notes_on_the_results": {"notes": ["in 1 of its 4 cells the two crystals have mixed, so the interface isn't abrupt: the barrier there is that of the mixed layer found, and not of the contact's own crystal and face, and the interface energy includes the heat of that reaction, as far as this thin cell and short search let it go", "the search could add or remove atoms at the chemical potentials given, as if from a reservoir, and the interface energy includes what that gained; had the two crystals been their only source, with pure elements left over, the same cells would give 0.80 J/m², or less if those elements reacted in turn"]}, "run_times": ["structure search with the learned potential PET-MAD, 4 runs (132 to 220 atoms): 690 to 1,274 s each on 16 vCPUs (AMD EPYC).", "r²SCAN relaxation in our DFT code, 4 runs (132 to 220 atoms): 295 to 1,011 s each on 16 vCPUs (AMD EPYC, Intel Xeon).", "r²SCAN single point in our DFT code (220 atoms): 391 s on 60 vCPUs (Intel Xeon).", "r²SCAN single point in our DFT code (220 atoms): 179 s on 60 vCPUs (AMD EPYC).", "r²SCAN single point in our DFT code, 2 runs (132 to 193 atoms): 115 to 214 s each on 16 vCPUs (AMD EPYC)."]}